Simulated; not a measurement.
{"formula": "HfTe5", "space_group": "Cm", "property": "point defect", "of": {"defect": "Hf vacancy"}, "method": {"name": "r²SCAN+rVV10 supercell at one k-point, searched from several starting structures in PBEsol, corrected for its size, and set against HSE06's band edges", "program": "VASP 6.6.1, with our DFT code for the band edges and the permittivity, and pydefect 0.10.1 for the correction"}, "notes": ["Charges from +2 to −2 were calculated, in a supercell of 48 atoms whose images lie 11.9 Å apart. There, at one mean-value k-point, away from Γ, VASP relaxed six defect structures with PBEsol, and then, with r²SCAN+rVV10, the best at each charge that the defect held. A relaxation stops, often at its first step in the second functional, once it is predicted to gain under 4 meV more in the first or 8 meV in the second, and that gain is counted. One that runs out of steps may have up to 50 meV left. The size correction (after Kumagai and Oba) uses a static permittivity of 9 to 193 by axis.", "The remaining notes are on the crystal's structure and ground state.", "With spin–orbit coupling a gap in r²SCAN+rVV10 is usually too narrow, so it needn't be nearer the real one than the gap without."], "caution": "Some of these results are doubtful; see the notes after them.", "values": {"stable_charges": null, "transition_levels": null, "formation_energy_with_fermi_level_at_valence_band_top_eV": null, "formation_energy_with_fermi_level_in_mid_gap_eV": null}, "structure": {"cell": {"a": 13.874, "b": 3.976, "c": 8.917, "beta": 127.69}, "sites": [["Hf", "2a", 0, 0, 0], ["Te", "2a", 0.0571, 0, 0.7318], ["Te", "2a", 0.3647, 0, 0.6854], ["Te", "2a", 0.5145, 0, 0.259], ["Te", "2a", 0.695, 0, 0.1925], ["Te", "2a", 0.7539, 0, 0.9136]], "relaxed_in": "r²SCAN+rVV10", "starting_structure": "a calculated one from the Alexandria database"}, "ground_state": {"method": "r²SCAN+rVV10", "program": "our DFT code", "energy_above_hull_meV_per_atom": 40, "magnetic_order": "none"}, "notes_on_the_results": {"notes": ["The band edges are HSE06's, by our DFT code, 0.5 eV apart. Aligned by the mean electrostatic potential, HSE06's valence-band top lies 0.08 eV below r²SCAN+rVV10's, and its conduction-band bottom 0.09 eV above r²SCAN+rVV10's, whose gap is 0.37 eV with the supercell's settings. These values leave out spin–orbit coupling, which narrows the ground state's gap by 0.23 eV. Unless it is said below, a deep level stays put while those edges move, so its depth changes by that edge's shift.", "The defect's levels aren't settled, since at a charge of +2, 0 and −2 the whole cell rearranged. Started from the same rearrangement, the perfect supercell gains nothing that matters in PBEsol, so the rearrangement is the defect's own, and reaches too far for this cell.", "These further numbers aren't settled. States at a charge of +2, 0 and −2 aren't counted, since the whole cell rearranged. If they are counted, then by r²SCAN+rVV10's own states, at +2, 0 and −2, (0/−2) lies 0.25 eV above the valence-band top, and the uncounted state at a charge of +2 misses being stable by 0.49 eV. The formation energy in mid-gap is then 0.85 eV, under the conditions of growth that favour the defect most.", "The remaining notes are on the crystal's structure and ground state.", "The crystal lies 40 meV per atom above another structure of this formula, a measured one (COD 1527386) in space group Cmcm.", "In r²SCAN+rVV10, a gap as narrow as this crystal's is often half the real one, or less."], "on_the_method": {"known_error": "This sort of defect wasn't checked systematically, but donors' levels deeper than 0.1 eV were 0.4 eV from measured ones on average, and anion vacancies' 0.6 eV; formation energies were 0.5 eV off for Schottky and Frenkel pairs, nearly all in halides, and a like calculation of neutral oxygen vacancies was 0.8 eV off."}}, "run_times": {"this_property": ["Our DFT code, r²SCAN single point, 2 runs (6 atoms): 10 s (60 k-points) and 23 s (225 k-points) on 4 vCPUs (AMD EPYC).", "Our DFT code, r²SCAN single point with band energies (6 atoms, 135 k-points, bands at 184 k-points): 17 s on 16 vCPUs (AMD EPYC).", "Our DFT code, r²SCAN single point with band energies, 3 runs (6 atoms, 135 k-points): from 13 s (bands at 6 k-points) to 20 s (bands at 41 k-points) on 4 vCPUs (AMD EPYC), summing to 48 s.", "Our DFT code, HSE06 single point with band energies (6 atoms, 81 k-points, bands at 7 k-points): 2.7 min on 16 vCPUs (Intel Xeon).", "Our DFT code, r²SCAN single point with band energies (6 atoms, 108 k-points, bands at 4 k-points): 23 s on 4 vCPUs (Intel Xeon).", "Our DFT code, r²SCAN DFPT Γ-point phonons, permittivity and Born charges with their ground state (6 atoms, 225 k-points, 450-point k-mesh for the density and further k-points of its own for the field's response): 6.5 min on 16 vCPUs (Intel Xeon).", "Our DFT code, r²SCAN DFPT Γ-point phonons with their ground state (6 atoms, 800 k-points): 2.4 min on 16 vCPUs (Intel Xeon).", "pydefect, finite-size charge corrections, 6 runs: 2 to 3 s each on 4 vCPUs, summing to 14 s.", "Its runs, timed or not, include those on the perfect crystal, and any on an element, but not those behind its hull of competing phases."]}}